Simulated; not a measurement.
{"reaction": "[Cu(H₂O)₄]⁺ + C₆H₁₅NO₃ ⇌ [Cu(C₆H₁₅NO₃)(H₂O)]⁺ + 3 H₂O", "what": "Binding of C₆H₁₅NO₃, to give Cu(I) with 1 × triethanolamine, at a net charge of +1", "ligand": {"name": "triethanolamine", "as_a_neutral_molecule": "C₆H₁₅NO₃", "SMILES_without_its_movable_protons,_and_with_its_donors_numbered": "[N:1](CC[O-:2])(CC[O-:3])CC[O-:4]"}, "about": "An equilibrium in water at 25 °C and infinite dilution, of the sort that decides what wet etches, cleans and polishes dissolve and keep in solution. A complex here has one central atom, and is given in its lowest form found, with whatever number of bound waters that has. Ions and ligands are crossed to fill series, so many of these species would really precipitate, polymerise or react further, or form too slowly to be seen, and none of that is considered.", "series": ["Binding of C₆H₁₅NO₃, to give M(I) with 1 × triethanolamine, at a net charge of +1", "Binding of L, with a charge of 0, to give Cu(I) with 1 × L, at a net charge of +1", "Binding of C₆H₁₅NO₃, to give Cu(I) with n × triethanolamine, at a net charge of +1"], "method": {"solvent": "There are two models of the water, both inside a continuum. The fuller one gives each solute 12 explicit outer waters, beyond any that are bound to its centre. The other has no outer waters. The continuum has no hydrogen bonds, and hydrates small or highly charged ions too weakly, so without outer waters a reaction that neutralises charge is often too favourable by many powers of ten.", "structures": "The learned potential OrbMol-v2, with a cheap continuum and corrections from DFT, searched the number of bound waters, the donors, the protons' places, the shape and the conformation. The lowest forms were then relaxed in B3LYP-D4 by PySCF, in C-PCM water with SMD's radii, with def2-SVP on H to F, def2-TZVP on heavier atoms (less the main groups' f functions), and diffuse functions on N, chalcogens and halogens. They were ranked by their free energy in ωB97M-V, the main method, less 8 kJ/mol for each bound water, which is our estimate of its gain from outer waters. The lowest was given outer waters, as were any close second and any likely form with one or two more bound waters, which may last only among outer ones. The lowest of those was then taken, by that method and the potential's vibrations, or by DFT's own where those were in doubt. It's used in every method. The model with no outer waters uses the form from which that cluster was begun, which needn't be its own lowest. Except under its clusters, a species is described below as it is with no outer waters.", "outer_waters": "The learned potential searched about 250 arrangements of the outer waters on that form, and B3LYP-D4 relaxed the whole of the likeliest cluster in which the solute keeps its protons and ligands. Its vibrations are from one-sided differences of DFT's forces, less the potential's estimate of their anharmonic error. A solute X has the chemical potential of X(H₂O)₁₂, less that of (H₂O)₁₂ at a twelfth of the liquid's concentration. One minimum so stands for the liquid's many arrangements. Bound waters may come off as it relaxes, which leaves more than 12 outer ones, and those further ones are subtracted at water's own chemical potential. The solute's conformation isn't searched again among the waters, so it may keep an inner hydrogen bond that they would really open. A free ligand, or an ion with only water's ligands, usually has the mean of two or three independent searches. Any CCSD(T) value with outer waters is ωB97M-V's, plus what CCSD(T) changes in the reaction without them, in which each proton is for this counted as H₃O⁺ less H₂O. There is none if a species has another form among the waters.", "free_energies": "All methods share the terms for nuclear motion: a rigid rotor with B3LYP-D4's unscaled harmonic vibrations, from differences of its forces, with Grimme's free-rotor entropy for modes under about 100 cm⁻¹. Small imaginary wavenumbers, which waters' nearly free turns often give, count as real. The terms include the spin's multiplicity and the symmetry number, which for a complex and its clusters is that of its donors on the nearest ideal polyhedron, halved if it's chiral and its ligand isn't. A linear complex has the whole molecule's, if that is larger. Other forms, conformers and orbital degeneracy aren't counted. Solutes are at 1 mol/L, and water is the pure liquid.", "energies": "Final energies are single points by PySCF, in the def2-TZVPD basis with density fitting, in SMD's continuum of water at 25 °C, with SMD18's radii for Br and I and at least 2 Å for each metal. Elements past Kr have def2's scalar-relativistic core potentials, and there is no other relativity, no spin–orbit coupling and no counterpoise correction. The second continuum is C-PCM, with 1.2 times the van der Waals radii (1.32 Å for H, and at least 2.4 Å for metals) and no surface tensions. The values in a vacuum are on the same structures. There most ions with two or more negative charges don't bind their last electrons, which only the basis holds in. CCSD(T) is a composite estimate of its basis limit in a vacuum, with ωB97M-V's solvation energy added: Hartree–Fock in quadruple zeta, MP2's correlation extrapolated from triple and quadruple zeta (both by PySCF), and Psi4's DLPNO-CCSD(T) less its local MP2 in triple zeta, with its normal cut-offs, but for a tight one on pairs and looser ones on triples. The bases are jun-cc-pV(n+d)Z for H, B to F and Al to Cl, cc-pwCVnZ for the d block, and aug-cc-pwCVnZ less its highest diffuse shell for the heavier p block, with core potentials from Cu on. The d block's outer cores and the heavier p block's d shells are correlated, and other cores are frozen. On 14 small reactions of ours, the local approximation was 0.014 eV (0.6% of their mean size) from canonical CCSD(T) on average, and at most 0.04 eV (3%), and bound every complex a little too weakly.", "water": "With outer waters, a water molecule's chemical potential is the step from (H₂O)₁₂ to (H₂O)₁₃, by the means of about 16 searches of each. Without them, it's that of one molecule in the continuum, at 55.34 mol/L.", "properties": "Charges, spins and Wiberg's bond orders are of ωB97M-V's orbitals in SMD, in intrinsic atomic orbitals that are built on the free atoms' Hartree–Fock orbitals. The frontier levels are that calculation's too, where the lowest empty one is often a diffuse state, and the dipole is about the centre of mass.", "tests": "Of 464 species that were searched again with twice the starts, 13 came out over 14 kJ/mol lower with outer waters, which is 2.5 powers of ten in a constant, and 13 as much higher. The largest fall was 25 kJ/mol. Of 925 searches of outer waters on ions that had several, 1 ended over 25 kJ/mol above their middle one, or the lower of two. Such a stray is left out, but wouldn't be noticed in a complex with a ligand, which nearly always has only one. In 189 reactions with no outer waters, ωB97M-V/def2-QZVPPD was 2.9 kJ/mol from the main method on average (4.2% of their free energies' mean size). In 189 reactions with no outer waters, ωB97M-V by Psi4 was 0.9 kJ/mol from the main method on average (1.3% of their free energies' mean size).", "runs": "The runs below include those on rival forms, whose warnings needn't apply to the forms that are used."}, "results": [{"model": "with 12 outer waters", "equation": "[Cu(H₂O)₄]⁺ + C₆H₁₅NO₃ ⇌ [Cu(C₆H₁₅NO₃)(H₂O)]⁺ + 3 H₂O", "known_error": "Against 553 binding constants that were measured, or follow from measured constants, ωB97M-V's values with 12 outer waters were 2.5 powers of ten off on average (50% of their mean size), with a mean error of +1.8. The other methods' average misses were: PBE0-D3(BJ) 3.3, r²SCAN-D4 2.9, CCSD(T) 2.5 (on 131). Between like-charged cases that differ only in the ion or the ligand, the 2741 changes were off by 67% of their measured mean size, and 92% of the 1754 of a power of ten or more had the right sign. Within one oxidation state, the 2708 changes were off by 67% of their measured mean size, and 92% of the 1736 of a power of ten or more had the right sign. The check of ωB97M-V, whose marks were 2 powers of ten, 50% and 85%, was missed. For the 80 with a ligand that we class, like this one, as binding by three or more donors, the mean error was +6.2, with a standard deviation of 4.0. For the 8 with this case's charges, the mean error was +0.3, with a standard deviation of 1.5. For the 5 with this ion, the mean error was −1.1, with a standard deviation of 1.3. For the 4 with this ligand, the mean error was +5.7.", "scatter": "Independent searches of one solute's outer waters scatter by about 6 kJ/mol, which here is a standard deviation of about 1.4 in the value.", "log₁₀ K of binding": {"ωB97M-V": 6.7, "PBE0-D3(BJ)": 7.2, "r²SCAN-D4": 7.1, "CCSD(T)": 7.8}, "agreement": "The 4 methods agree in sign, and span 1.1, or 16% of ωB97M-V's value. They share the structures and the model of the water, whose errors aren't in that spread."}, {"model": "with no outer waters", "equation": "[Cu(H₂O)₄]⁺ + C₆H₁₅NO₃ ⇌ [Cu(C₆H₁₅NO₃)(H₂O)]⁺ + 3 H₂O", "known_error": "Against 553 binding constants that were measured, or follow from measured constants, ωB97M-V's values with no outer waters were 9.3 powers of ten off on average (185% of their mean size), with a mean error of +9.3. The other methods' average misses were: PBE0-D3(BJ) 10.0, r²SCAN-D4 10.1, LC-ωPBE-D3(BJ) 10.4, CCSD(T) 9.1 (on 188). Between like-charged cases that differ only in the ion or the ligand, the 2741 changes were off by 121% of their measured mean size, and 93% of the 1754 of a power of ten or more had the right sign. Within one oxidation state, the 2708 changes were off by 120% of their measured mean size, and 93% of the 1736 of a power of ten or more had the right sign. The check of ωB97M-V, whose marks were 2 powers of ten, 50% and 85%, was missed. For the 80 with a ligand that we class, like this one, as binding by three or more donors, the mean error was +16.8, with a standard deviation of 9.9. For the 8 with this case's charges, the mean error was +3.2, with a standard deviation of 1.3. For the 5 with this ion, the mean error was +1.9, with a standard deviation of 2.8. For the 4 with this ligand, the mean error was +8.6.", "log₁₀ K of binding": {"ωB97M-V": 7.9, "PBE0-D3(BJ)": 8.2, "r²SCAN-D4": 8.6, "LC-ωPBE-D3(BJ)": 9.8, "CCSD(T)": 9.1}, "agreement": "The 5 methods agree in sign, and span 1.9, or 24% of ωB97M-V's value. They share the structures and the model of the water, whose errors aren't in that spread.", "in_another_continuum": {"ωB97M-V in C-PCM": 7.4}}], "free_energy's_parts_kJ_per_mol": {"ωB97M-V energy in a vacuum": -38.7, "ωB97M-V SMD solvation": 11.0, "B3LYP-D4 nuclear motion, with spin and symmetry": -17.4, "total with no outer waters": -45.1, "ωB97M-V change to the model with outer waters": 7.1, "total with 12 outer waters": -38.0}, "species": [{"species": "[Cu(H₂O)₄]⁺", "spin": "singlet", "coordination_number": 4, "shape": "tetrahedral", "bonds_to_the_centre": [{"donor": "H₂O", "B3LYP-D4_lengths_Å": [2.13, 2.135, 2.158, 2.171], "ωB97M-V_bond_orders": [0.12, 0.11, 0.1, 0.1]}], "ωB97M-V_charges_e": {"Cu": 0.76, "H₂O, on average": 0.06}, "most_positive_proton": {"on": "O", "ωB97M-V_charge_e": 0.43, "B3LYP-D4_bond_length_Å": 0.97}, "ωB97M-V_levels_eV": {"highest filled": -8.526, "lowest empty": 0.333}, "ωB97M-V_dipole_D": 4.19, "ωB97M-V_SMD_solvation_energy_kJ_per_mol": -285.2, "CCSD_T1_diagnostic": 0.0129, "B3LYP-D4_zero_point_energy_kJ_per_mol": 247.7, "B3LYP-D4_symmetric_stretch_of_the_bonds_to_the_centre_cm⁻¹": 277, "symmetry_number": 12, "searched": {"relaxations by the learned potential": 264, "constitutions ranked by DFT": 9, "forms that DFT began to relax": 6}, "other_forms": [{"form": "[Cu(H₂O)₃]⁺", "spin": "singlet", "shape": "T-shaped", "donors": {"H₂O": 3}, "free_energy_above_it_with_no_outer_waters_kJ_per_mol": {"ωB97M-V": -3.2, "PBE0-D3(BJ)": -3.8, "r²SCAN-D4": -4.4, "LC-ωPBE-D3(BJ)": -6.5}}, {"form": "[Cu(H₂O)₂]⁺", "spin": "singlet", "shape": "linear", "donors": {"H₂O": 2}, "free_energy_above_it_with_no_outer_waters_kJ_per_mol": {"ωB97M-V": -0.9, "PBE0-D3(BJ)": -2.3, "r²SCAN-D4": 0.8, "LC-ωPBE-D3(BJ)": -6.2}}], "forms_compared_with_outer_waters": {"about": "Each is from its own search, and as DFT left it. Their free energies are by ωB97M-V and the learned potential's vibrations, and are unsure by about 10 kJ/mol. ", "forms": [{"form": "[Cu(H₂O)₄]⁺", "spin": "singlet", "shape": "tetrahedral", "donors": {"H₂O": 4}, "free_energy_kJ_per_mol": 0}, {"form": "[Cu(H₂O)₃]⁺", "spin": "singlet", "shape": "trigonal planar", "donors": {"H₂O": 3}, "free_energy_kJ_per_mol": 6}]}, "its_clusters_with_outer_waters": [{"hydrogen_bonds_given_to_the_outer_waters": 8, "hydrogen_bonds_taken_from_them": 4, "ωB97M-V_charge_on_them_e": 0.31, "B3LYP-D4_bonds_to_the_centre_Å": {"H₂O": [2.062, 2.175, 2.176, 2.201]}, "ωB97M-V_chemical_potential_less_that_with_no_outer_waters_kJ_per_mol": -1.8}, {"hydrogen_bonds_given_to_the_outer_waters": 8, "hydrogen_bonds_taken_from_them": 4, "ωB97M-V_charge_on_them_e": 0.32, "B3LYP-D4_bonds_to_the_centre_Å": {"H₂O": [2.064, 2.183, 2.183, 2.208]}, "ωB97M-V_chemical_potential_less_that_with_no_outer_waters_kJ_per_mol": -3.8}]}, {"species": "C₆H₁₅NO₃", "spin": "singlet", "the_ligands'_movable_protons_are_on": {"alcohol O": 3}, "most_positive_proton": {"on": "O", "ωB97M-V_charge_e": 0.411, "B3LYP-D4_bond_length_Å": 0.968}, "ωB97M-V_most_negative_donor's_charge_e": -0.67, "ωB97M-V_levels_eV": {"highest filled": -8.46, "lowest empty": 1.077}, "ωB97M-V_dipole_D": 6.07, "ωB97M-V_SMD_solvation_energy_kJ_per_mol": -57.6, "CCSD_T1_diagnostic": 0.0104, "B3LYP-D4_zero_point_energy_kJ_per_mol": 579.6, "symmetry_number": 1, "searched": {"relaxations by the learned potential": 220, "constitutions ranked by DFT": 2, "forms that DFT began to relax": 4}, "its_clusters_with_outer_waters": [{"hydrogen_bonds_given_to_the_outer_waters": 1, "hydrogen_bonds_taken_from_them": 5, "ωB97M-V_charge_on_them_e": -0.24, "ωB97M-V_chemical_potential_less_that_with_no_outer_waters_kJ_per_mol": 10.8}, {"hydrogen_bonds_given_to_the_outer_waters": 1, "hydrogen_bonds_taken_from_them": 5, "ωB97M-V_charge_on_them_e": -0.21, "ωB97M-V_chemical_potential_less_that_with_no_outer_waters_kJ_per_mol": 9.1}, {"hydrogen_bonds_given_to_the_outer_waters": 1, "hydrogen_bonds_taken_from_them": 5, "ωB97M-V_charge_on_them_e": -0.22, "ωB97M-V_chemical_potential_less_that_with_no_outer_waters_kJ_per_mol": 4.8}]}, {"species": "[Cu(C₆H₁₅NO₃)(H₂O)]⁺", "spin": "singlet", "coordination_number": 4, "shape": "irregular, and nearest to tetrahedral", "bonds_to_the_centre": [{"donor": "amine N of C₆H₁₅NO₃", "B3LYP-D4_lengths_Å": [2.139], "ωB97M-V_bond_orders": [0.12]}, {"donor": "alcohol OH of C₆H₁₅NO₃", "B3LYP-D4_lengths_Å": [2.203, 2.25], "ωB97M-V_bond_orders": [0.09, 0.08]}, {"donor": "H₂O", "B3LYP-D4_lengths_Å": [2.047], "ωB97M-V_bond_orders": [0.15]}], "ωB97M-V_charges_e": {"Cu": 0.72, "C₆H₁₅NO₃": 0.27, "H₂O": 0.02}, "the_ligands'_movable_protons_are_on": {"alcohol O": 1, "alcohol O, bound to the centre": 2}, "most_positive_proton": {"on": "O", "ωB97M-V_charge_e": 0.425, "B3LYP-D4_bond_length_Å": 0.97}, "ωB97M-V_levels_eV": {"highest filled": -8.112, "lowest empty": 0.665}, "ωB97M-V_dipole_D": 2.92, "ωB97M-V_SMD_solvation_energy_kJ_per_mol": -239.4, "CCSD_T1_diagnostic": 0.0128, "B3LYP-D4_zero_point_energy_kJ_per_mol": 651.2, "symmetry_number": 1, "searched": {"relaxations by the learned potential": 264, "constitutions ranked by DFT": 22, "forms that DFT began to relax": 9}, "other_forms": [{"form": "[Cu(C₆H₁₅NO₃)(H₂O)₂]⁺", "spin": "singlet", "shape": "tetrahedral", "donors": {"amine N of C₆H₁₅NO₃": 1, "alcohol OH of C₆H₁₅NO₃": 1, "H₂O": 2}, "the_ligands'_movable_protons_are_on": {"alcohol O, bound to the centre": 1, "alcohol O": 2}, "free_energy_above_it_with_no_outer_waters_kJ_per_mol": {"ωB97M-V": 23.4, "PBE0-D3(BJ)": 24.1, "r²SCAN-D4": 20.9, "LC-ωPBE-D3(BJ)": 28.1}}, {"form": "[Cu(C₆H₁₅NO₃)]⁺", "spin": "singlet", "shape": "tetrahedral", "donors": {"amine N of C₆H₁₅NO₃": 1, "alcohol OH of C₆H₁₅NO₃": 3}, "the_ligands'_movable_protons_are_on": {"alcohol O, bound to the centre": 3}, "free_energy_above_it_with_no_outer_waters_kJ_per_mol": {"ωB97M-V": 13.3, "PBE0-D3(BJ)": 16.5, "r²SCAN-D4": 22.4, "LC-ωPBE-D3(BJ)": 13.3}}], "B3LYP-D4_harmonic_wavenumbers_cm⁻¹": "42 52 72 82 101 137 158 160 194 211 232 264 269 307 321 332 336 343 396 405 411 434 531 549 556 577 760 821 859 875 898 920 924 1016 1030 1045 1056 1073 1078 1090 1121 1141 1202 1215 1235 1265 1271 1311 1315 1324 1365 1386 1387 1397 1420 1436 1437 1450 1453 1458 1463 1476 1483 1573 3002 3012 3027 3044 3050 3052 3096 3099 3103 3118 3126 3126 3358 3775 3792 3793 3802", "B3LYP-D4_atoms_Å": "Cu 0.000 0.000 0.000; N 0.324 0.322 2.090; C 1.723 0.117 2.538; C 2.460 -1.058 1.905; O 2.949 -0.796 0.583; C -0.577 -0.643 2.762; C -1.943 -0.751 2.106; O -1.762 -1.106 0.725; C -0.094 1.721 2.346; C 0.323 2.663 1.232; O -0.323 2.227 0.023; H 1.736 -0.013 3.637; H 2.295 1.030 2.321; H 3.308 -1.323 2.557; H 1.815 -1.944 1.819; H -0.097 -1.631 2.736; H -0.714 -0.373 3.826; H -2.503 0.195 2.171; H -2.524 -1.530 2.624; H 0.316 2.082 3.306; H -1.188 1.754 2.429; H 0.003 3.687 1.483; H 1.415 2.663 1.090; O 1.226 -0.722 -1.472; H 3.575 -0.056 0.611; H -2.602 -1.010 0.253; H 0.046 2.709 -0.733; H 1.991 -0.876 -0.860; H 0.978 -1.594 -1.816", "its_clusters_with_outer_waters": [{"hydrogen_bonds_given_to_the_outer_waters": 5, "hydrogen_bonds_taken_from_them": 4, "ωB97M-V_charge_on_them_e": 0.13, "B3LYP-D4_bonds_to_the_centre_Å": {"amine N of C₆H₁₅NO₃": [2.078], "alcohol OH of C₆H₁₅NO₃": [2.339, 2.377], "H₂O": [2.032]}, "ωB97M-V_chemical_potential_less_that_with_no_outer_waters_kJ_per_mol": -14.6}], "the_first_cluster's_B3LYP-D4_atoms_Å": "Cu 0.000 0.000 0.000; N -0.001 0.625 1.982; C 1.359 0.686 2.572; C 2.238 -0.540 2.357; O 2.517 -0.812 0.992; C -0.843 -0.335 2.737; C -2.169 -0.655 2.065; O -1.948 -1.141 0.742; C -0.600 1.984 1.999; C -0.119 2.861 0.857; O -0.501 2.253 -0.382; H 1.277 0.861 3.662; H 1.873 1.557 2.145; H 3.175 -0.367 2.915; H 1.777 -1.448 2.772; H -0.274 -1.267 2.849; H -1.045 0.052 3.754; H -2.821 0.229 2.020; H -2.684 -1.417 2.675; H -0.387 2.484 2.961; H -1.690 1.888 1.917; H -0.585 3.855 0.955; H 0.974 2.993 0.877; O 0.528 -0.922 -1.732; H 2.931 -0.027 0.541; H -2.720 -0.877 0.170; H 0.019 2.654 -1.131; H 1.066 -1.697 -1.426; H -0.237 -1.343 -2.198; O 3.551 1.279 -0.341; H 4.530 1.231 -0.422; H 3.199 1.163 -1.252; O -4.605 2.570 1.583; H -4.078 2.546 0.756; H -5.032 1.687 1.612; O 2.262 0.889 -2.786; H 2.684 0.605 -3.610; H 1.620 0.178 -2.539; O -0.983 -3.525 -0.196; H -0.009 -3.415 -0.203; H -1.319 -2.713 0.255; O -4.081 -1.700 -3.008; H -3.146 -2.018 -2.958; H -4.123 -1.161 -3.812; O 0.969 3.244 -2.384; H 1.454 2.426 -2.655; H 0.437 3.496 -3.155; O 1.784 -2.924 -0.427; H 2.154 -2.224 0.176; H 2.532 -3.462 -0.726; O 6.333 1.152 -0.414; H 6.671 0.277 -0.663; H 6.741 1.759 -1.052; O -1.486 -2.511 -2.671; H -1.364 -3.002 -1.812; H -1.166 -3.112 -3.362; O -4.013 -0.265 -0.690; H -3.733 0.664 -0.873; H -4.094 -0.724 -1.563; O -3.150 2.319 -0.826; H -2.164 2.330 -0.706; H -3.340 2.917 -1.564; O -5.754 -0.030 1.404; H -5.177 -0.219 0.624; H -5.431 -0.621 2.100"}], "run_times": ["a search by a learned potential (OrbMol-v2, with a cheap continuum), with single points by B3LYP-D4 in C-PCM water in PySCF, 2 runs (3 to 16 atoms): 18 to 95 s each on 8 vCPUs (AMD EPYC).", "relaxation of the likeliest forms by B3LYP-D4 in C-PCM water, in PySCF, 2 runs (3 to 13 atoms): 17 to 305 s each on 4 vCPUs (AMD EPYC).", "a search by a learned potential (OrbMol-v2, with a cheap continuum), with single points and forces by B3LYP-D4 in C-PCM water in PySCF (13 atoms): 83 s on 8 vCPUs (AMD EPYC).", "vibrations by B3LYP-D4 in C-PCM water, in PySCF, 4 runs (3 to 13 atoms): 5 to 208 s each on 4 vCPUs (AMD EPYC).", "def2-TZVPD single points in PySCF, in four functionals in SMD water, and in ωB97M-V also in C-PCM and a vacuum, 8 runs (3 to 26 atoms): 11 to 1,261 s each on 4 vCPUs (AMD EPYC, Intel Xeon).", "a search of outer waters by a learned potential (OrbMol-v2, with a cheap continuum), 8 runs (46 to 65 atoms): 643 to 1,669 s each on 32 vCPUs (AMD EPYC, Intel Xeon).", "relaxation with outer waters by B3LYP-D4 in C-PCM water, in PySCF, 7 runs (46 to 61 atoms): 387 to 827 s each on 16 vCPUs (AMD EPYC, Intel Xeon).", "def2-TZVPD single points in PySCF, in three functionals in SMD water, 4 runs (46 to 49 atoms): 637 to 1,025 s each on 16 vCPUs (AMD EPYC).", "vibrations with outer waters by B3LYP-D4 in C-PCM water, in PySCF, 16 runs (49 to 65 atoms): 1,102 to 2,671 s each on 32 vCPUs (AMD EPYC, Intel Xeon).", "a search by a learned potential (OrbMol-v2, with a cheap continuum), with single points by B3LYP-D4 in C-PCM water in PySCF (25 atoms): 174 s on 16 vCPUs (AMD EPYC).", "relaxation of the likeliest forms by B3LYP-D4 in C-PCM water, in PySCF (25 atoms): 254 s on 8 vCPUs (AMD EPYC).", "vibrations by B3LYP-D4 in C-PCM water, in PySCF, 4 runs (25 to 32 atoms): 530 to 1,380 s each on 16 vCPUs (AMD EPYC).", "def2-TZVPD single points in PySCF, in three functionals in SMD water, 4 runs (61 to 65 atoms): 753 to 1,145 s each on 32 vCPUs (AMD EPYC, Intel Xeon).", "a search by a learned potential (OrbMol-v2, with a cheap continuum), with single points and forces by B3LYP-D4 in C-PCM water in PySCF (38 atoms): 798 s on 16 vCPUs (AMD EPYC).", "relaxation of the likeliest forms by B3LYP-D4 in C-PCM water, in PySCF (35 atoms): 712 s on 16 vCPUs (Intel Xeon).", "def2-TZVPD single points in PySCF, in four functionals in SMD water, and in ωB97M-V also in C-PCM and a vacuum, 3 runs (29 to 32 atoms): 794 to 1,054 s each on 8 vCPUs (AMD EPYC, Intel Xeon).", "relaxation with outer waters by B3LYP-D4 in C-PCM water, in PySCF (65 atoms): 707 s on 32 vCPUs (AMD EPYC)."]}